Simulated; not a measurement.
{"formula": "Y2SnN", "space_group": "R-3m", "property": "optical response and colour of a metal", "method": {"name": "r²SCAN", "program": "dft", "known_error": "In our tests on 21 metals, its reflectance near 633 nm missed the measured one by 4 percentage points in the median, but by 19 to 28 in copper, TiN and AuAl₂, and in an earlier test by 38 in VN."}, "notes": ["The spectrum is that of independent particles, without local fields or spin–orbit coupling. The free electrons' damping isn't calculated, but taken as 0.1 eV. The transitions between bands are smeared by 0.1 eV, and their lifetimes, which would smooth peaks and dips, are left out.", "The lowest plasmon is taken as the first energy at which ε₁ rises through zero with an ε₂ under 2, or under 5 if that zero is sharp. The strongest peak of energy loss can lie far higher. Over 8 eV ε₁ often grazes zero, so the plasmon can be many eV wide, and another zero could have counted. Its energy hasn't been tested against measurement."], "structure": {"cell": {"a": 3.548, "c": 22.874}, "sites": [["Y", "6c", 0, 0, 0.2241], ["Sn", "3a", 0, 0, 0], ["N", "3b", 0, 0, 0.5]], "relaxed_in": "r²SCAN", "starting_structure": "a calculated one from the Alexandria database"}, "values": {"unscreened_plasma_energy_of_free_electrons_eV": 3.86, "least_unscreened_plasma_energy_over_polarisations_eV": 2.06, "polarisation_of_plasmon_and_onset": "across c", "lowest_plasmon_eV": 13.34, "interband_onset_eV": null, "reflectance_percent": {"450 nm": 54, "550 nm": 51, "633 nm": 53, "650 nm": 53}, "permittivity_at_633_nm": {"ε1": -2.6, "ε2": 13}, "interband_ε2": {"0.5 eV": 36, "0.75 eV": 30, "1 eV": 26, "1.25 eV": 23, "1.5 eV": 17, "2 eV": 13, "3 eV": 9.0, "5 eV": 5.5}, "plasmonic_quality_−ε1/ε2_at_633_nm": 0.19, "colour_CIELAB": {"L*": 77, "a*": 1, "b*": -1, "C*": 1}, "sunlight_absorbed_by_an_opaque_piece_percent": 46, "daylight_through_a_10_nm_film_percent": 31, "width_of_hyperbolic_range_eV": 0.0, "absorption_of_a_small_sphere_in_water_um2_per_um3": {"400 to 700 nm": 20, "700 to 1350 nm": 5.9}, "mean_interband_ε2_from_800_to_2500_nm": 26}, "ground_state": {"method": "r²SCAN", "program": "dft", "energy_above_hull_meV_per_atom": 111, "magnetic_order": "none"}, "notes_on_the_results": {"notes": ["A reflectance is a flat surface's at normal incidence, and the colour is that of its mirror reflection in daylight. They and ε are means over polarisations. The film is free-standing, and the sunlight is AM1.5G. The sphere is far smaller than the wavelength, and a value for a range is a mean over photon energy.", "The crystal is so anisotropic that the film is calculated from the whole tensor of ε, and not from its mean. The film's value is the daylight that passes through flat grains which are much wider than the wavelength, averaged over all their orientations, for unpolarised light that falls face on. A single crystal 10 nm thick would pass 27 to 35%, depending on its orientation. A film whose grains are far smaller than its thickness would pass 32%, by Bruggeman's effective medium. We haven't tested either model of the grains against a measured film, and grains of a size between them can give a value outside both.", "The free electrons' plasma energy is 3.86 eV (4.5 across c and 2.1 along c). The plasmon is given for light polarised across c, where the crystal conducts best. That polarisation's ε₁ first rises through zero at 5.03 eV, but with an ε₂ of 4.1 that is too damped to count as a plasmon. With such a loss a zero counts only if its width is under a fifth of its energy, and this one's width is 2.65 eV. The lowest zero that is sharp, or has little loss, is the plasmon at 13.34 eV.", "Up to 8 eV, the mean ε₂ of the transitions between bands has a local peak of 9.5 at 4.2 eV. For light polarised across c, the ε₂ of the transitions between bands is already over 1 at 0.3 eV, the lowest energy that is looked at, so no onset is given. A clear window, in which it stays under 1 just above the plasmon, is looked for only where the plasmon lies under 5 eV.", "At 633 nm, by axis, ε is −8.7 + 17i across c and 9.7 + 7.0i along c. Depending on the polarisation, it reflects 63% across c and 33% along c, a contrast of 30 points.", "The absorption of a small sphere of it in water has no strong, clear peak between 0.5 and 5 eV, but rises to 69 μm² per μm³ by 5 eV. The sphere's plasmon needs ε₁ near −3.5 and a small ε₂.", "From 0.66 eV to 4.30 eV, ε₁ is negative for one polarisation and positive for another, and that is the widest of several such stretches. But to count as hyperbolic it has to be larger in size than ε₂ in both, and no such range is 0.05 eV wide. Within that stretch it comes nearest at 2.67 eV, where ε is −6.4 + 9.5i across c and 9.2 + 14i along c."]}, "run_times": {"this_property": ["r²SCAN single point with independent-particle optics (4 atoms, 800 k-points, 56 bands, k·p interpolation between the k-points): 17 s on 4 vCPUs (AMD EPYC)."]}}